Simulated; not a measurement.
{"formula": "Mo2Rh3Pt3", "space_group": "Pm", "property": "electric field gradients and quadrupole couplings", "method": {"name": "r²SCAN", "program": "dft", "known_error": "These runs use's own PAW data, which differ from the ground state's."}, "notes": ["The gradients are for atoms at rest. Vzz is the tensor's principal value of largest size. A coupling is the size of eQVzz/h, for the isotope's tabulated quadrupole moment Q (Stone, IAEA, INDC(NDS)-0833, 2021). A site's number counts its element's sites in the structure's order.", "Spin–orbit coupling is left out, which can move the gradients at and beside Pt. In our tests it moved some heavy elements' by next to nothing, and Bi's in Bi₂Se₃ by over half."], "caution": "Some of these results are doubtful; see the notes after them.", "values": {"sites": {"Mo1": {"Vzz_1e21_V_per_m2": -3.62, "asymmetry": 0.36, "isotope": "95Mo", "quadrupole_coupling_size_MHz": 1.92, "highest_NQR_line_MHz": 0.564}, "Mo2": {"Vzz_1e21_V_per_m2": -3.28, "asymmetry": 0.36, "isotope": "95Mo", "quadrupole_coupling_size_MHz": 1.74, "highest_NQR_line_MHz": 0.511}, "Rh1": {"Vzz_1e21_V_per_m2": 1.45, "asymmetry": 0.21}, "Rh2": {"Vzz_1e21_V_per_m2": 1.41, "asymmetry": 0.07}, "Rh3": {"Vzz_1e21_V_per_m2": 1.57, "asymmetry": 0.18}, "Pt1": {"Vzz_1e21_V_per_m2": -1.41, "asymmetry": 0.69, "Vzz_axis": "along b"}, "Pt2": {"Vzz_1e21_V_per_m2": 2.15, "asymmetry": 0.6, "Vzz_axis": "at 41° to its shortest bond (to Pt)"}, "Pt3": {"Vzz_1e21_V_per_m2": -2.08, "asymmetry": 0.79, "Vzz_axis": "along b"}}}, "structure": {"cell": {"a": 5.483, "b": 4.445, "c": 5.513, "beta": 119.52}, "sites": [["Mo", "1a", 0, 0, 0], ["Mo", "1b", 0.3322, 0.5, 0.6815], ["Rh", "1a", 0.0041, 0, 0.5106], ["Rh", "1a", 0.4989, 0, 0.9999], ["Rh", "1b", 0.8402, 0.5, 0.6823], ["Pt", "1a", 0.5014, 0, 0.5124], ["Pt", "1b", 0.3301, 0.5, 0.1745], ["Pt", "1b", 0.8372, 0.5, 0.1785]], "relaxed_in": "r²SCAN", "starting_structure": "a calculated one from the Open Quantum Materials Database"}, "ground_state": {"method": "r²SCAN", "program": "dft", "energy_above_hull_meV_per_atom": 43, "magnetic_order": "none"}, "notes_on_the_results": {"notes": ["At Pt1, a coarser mesh of k-points changes the gradient by 7%.", "By Löwdin's projections in the DFT code, Pt1's d orbitals hold 8.85 electrons, and dxy + dx²−y² − (dxz + dyz)/2 − dz² is 0.00, with z along the axis of Vzz; Pt2's d orbitals hold 8.85 electrons, and dxy + dx²−y² − (dxz + dyz)/2 − dz² is 0.00, with z along the axis of Vzz; Pt3's d orbitals hold 8.85 electrons, and dxy + dx²−y² − (dxz + dyz)/2 − dz² is +0.01, with z along the axis of Vzz. These counts move charge from anions to cations, so they compare only between sites with like neighbours, and to about 0.03 electron. A positive imbalance makes Vzz more positive, but uneven p orbitals, which aren't counted, often outweigh it.", "The gradient at Pt1, Pt2 and Pt3 is what is left of large parts that cancel.", "At Mo1, Mo2, Rh1, Rh2 and Rh3, a coarser mesh of k-points may change the gradient by up to a quarter, or by 0.04 × 10²¹ V/m² where it is small.", "We haven't compared a gradient at Pt1, Pt2 and Pt3 with measurement, so the known error doesn't cover it."]}, "run_times": {"this_property": ["r²SCAN single point with electric field gradients (8 atoms, 3,510 k-points): 3.0 min on 16 vCPUs (Intel Xeon).", "r²SCAN single point with electric field gradients on a coarser k-mesh as a check (8 atoms, 1,680 k-points): 2.1 min on 4 vCPUs (Intel Xeon).", "r²SCAN single point (8 atoms, 810 k-points): 28 s on 16 vCPUs (AMD EPYC).", "Together these used 63 vCPU-minutes."]}}